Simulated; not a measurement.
{"formula": "C4H12N6NiS2", "space_group": "P2_1/c", "property": "band gap", "method": {"name": "HSE06, without phonons or spin–orbit coupling, but for the values that name the coupling", "program": "dft", "known_error": ""}, "notes": ["Coordinates of k are in the reciprocal axes of the conventional cell."], "values": {"band_gap_eV": 3.63, "gap_type": "indirect", "valence_top_at": "zone-boundary point k = (0, 0.5, 0)", "conduction_bottom_at": "zone-boundary point k = (0.5, 0, 0)", "least_direct_gap_eV": 3.8, "least_direct_gap_at": "zone-boundary point k = (0.5, 0.5, −0.5)", "band_gap_with_spin_orbit_eV": 3.6}, "structure": {"cell": {"a": 9.842, "b": 4.55, "c": 11.903, "beta": 120.98}, "sites": [["Ni", "2a", 0, 0, 0], ["C", "4e", 0.2334, 0.1106, 0.705], ["C", "4e", 0.3761, 0.7382, 0.3843], ["N", "4e", 0.023, 0.7432, 0.3809], ["N", "4e", 0.1104, 0.0925, 0.7179], ["N", "4e", 0.3678, 0.532, 0.2889], ["H", "4e", 0.0645, 0.6223, 0.3304], ["H", "4e", 0.1084, 0.603, 0.9365], ["H", "4e", 0.2861, 0.5906, 0.8371], ["H", "4e", 0.36, 0.6294, 0.4586], ["H", "4e", 0.4649, 0.5039, 0.2819], ["H", "4e", 0.4932, 0.6622, 0.9323], ["S", "4e", 0.2335, 0.1829, 0.0803]], "relaxed_in": "r²SCAN+rVV10", "starting_structure": "a measured one from the Crystallography Open Database"}, "ground_state": {"method": "r²SCAN+rVV10", "program": "dft", "energy_above_hull_meV_per_atom": 178, "band_gap_eV": 1.79, "magnetic_order": "none"}, "notes_on_the_results": {"notes": ["The gap with spin–orbit coupling is HSE06's, less the 0.03 eV that the coupling takes from the gap in r²SCAN on this structure."]}, "run_times": {"this_property": ["HSE06 single point with band energies (50 atoms, 30 k-points, bands at 7 k-points): 27 s on 32 vCPUs (AMD EPYC).", "r²SCAN single point, 2 runs (50 atoms): 7 s (30 k-points) and 12 s (80 k-points) on 16 vCPUs (AMD EPYC).", "r²SCAN single point with band energies, 3 runs (50 atoms, 30 k-points): from 11 s (bands at 10 k-points) to 15 s (bands at 58 k-points) on 16 vCPUs (AMD EPYC), summing to 38 s.", "r²SCAN+SOC single point with band energies (50 atoms, 30 k-points, with a search for the band edges over many further k-points): 20 s on 16 vCPUs (AMD EPYC).", "Together these used 35 vCPU-minutes.", "Of these, the runs added for a study of the band edges with spin–orbit coupling (methods run: r²SCAN, r²SCAN+SOC) used 21 vCPU-minutes.", "A calculation may also rest on runs that weren't added for it."]}}